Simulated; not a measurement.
{"formula": "Pb2HoAl3O8", "space_group": "Pn-3m", "property": "point defect", "of": {"defect": "Al vacancy"}, "method": {"name": "r²SCAN supercell at one k-point, searched from several starting structures in PBEsol, corrected for its size, and set against HSE06's band edges", "program": "VASP 6.6.1, with our DFT code for the band edges and the permittivity, and pydefect 0.10.1 for the correction"}, "notes": ["The remaining notes are on the crystal's structure and ground state.", "Ho is calculated as trivalent, with its 4f electrons held in the core, so their moment and levels are left out. Its PAW file is pslibrary's, regenerated with an added f projector that was set by agreement with VASP.", "The gap in r²SCAN is usually too narrow, but the 4f levels that are left out, above all Pr's and Tb's, can really lie inside a wide gap, and make the real one narrower still.", "With spin–orbit coupling a gap in r²SCAN is usually too narrow, so it needn't be nearer the real one than the gap without.", "The ground state's values with spin–orbit coupling are our DFT code's without it, plus the changes that VASP finds in r²SCAN, since our DFT code can't add it with our PAW files that hold 4f electrons in the core."], "caution": "Some of these results are doubtful; see the notes after them.", "structure": {"origin_choice": 2, "cell": {"a": 9.429}, "sites": [["Pb", "8e", 0.3841, 0.3841, 0.3841], ["Ho", "4b", 0, 0, 0], ["Al", "12f", 0.5, 0.25, 0.75], ["O", "8e", 0.1375, 0.1375, 0.1375], ["O", "24k", 0.0908, 0.0908, 0.7654]], "relaxed_in": "r²SCAN", "starting_structure": "a measured one from the Crystallography Open Database"}, "values": {"stable_charges": null, "transition_levels": null, "formation_energy_with_fermi_level_at_valence_band_top_eV": null, "formation_energy_with_fermi_level_in_mid_gap_eV": null}, "ground_state": {"method": "r²SCAN", "program": "our DFT code", "energy_above_hull_meV_per_atom": 43, "magnetic_order_without_4f_moments": "none"}, "notes_on_the_results": {"notes": ["By its imaginary polar vibration the perfect crystal would distort at 0 K, and these numbers are for the undistorted form.", "Charges from +1 to −3 were calculated, in a supercell of 112 atoms whose images lie 13.3 Å apart. There, at one mean-value k-point, away from Γ, VASP relaxed eight defect structures with PBEsol, and then, with r²SCAN, the best at each charge that the defect held. A relaxation stops, often at its first step in the second functional, once it is predicted to gain under 4 meV more in the first or 8 meV in the second, and that gain is counted. One that runs out of steps may have up to 50 meV left. The size correction (after Kumagai and Oba) uses a static permittivity taken as 18.7. In our DFT code's perturbation theory with r²SCAN a polar vibration is imaginary, at 27i cm⁻¹, so the crystal has no static permittivity of its own, and that vibration is taken as real and very soft.", "The band edges are HSE06's, by our DFT code, 4.1 eV apart. Aligned by the mean electrostatic potential, HSE06's valence-band top lies 0.47 eV below r²SCAN's, and its conduction-band bottom 0.24 eV above r²SCAN's, whose gap is 3.37 eV with the supercell's settings. These values leave out spin–orbit coupling, which narrows the ground state's gap by 0.46 eV. The 4f electrons of Ho are held in the core, so any band edge, level or trapping that they would bring is left out. Unless it is said below, a deep level stays put while those edges move, so its depth changes by that edge's shift.", "The defect's levels aren't settled, since at a charge of −1 and −3 the whole cell rearranged. Started from the same rearrangement, the perfect supercell falls by 1.00 eV in PBEsol, so at the search's rough settings the crystal itself isn't stable.", "These further numbers aren't settled. States at a charge of −1 and −3 aren't counted, since the whole cell rearranged. If they are counted, then by r²SCAN's own states, at −1 and −3, (−1/−3) lies 1.47 eV above the valence-band top. A rearranged cell's energy may include the 1.00 eV that the perfect supercell gains too. The formation energy in mid-gap is then 2.03 eV, under the conditions of growth that favour the defect most.", "The remaining notes are on the crystal's structure and ground state.", "The ground state's band edges weren't searched for again with spin–orbit coupling, so its gap with that may be too wide."], "on_the_method": {"known_error": "This sort of defect wasn't checked systematically, but donors' levels deeper than 0.1 eV were 0.4 eV from measured ones on average, and anion vacancies' 0.6 eV; formation energies were 0.5 eV off for Schottky and Frenkel pairs, nearly all in halides, and a like calculation of neutral oxygen vacancies was 0.8 eV off."}}, "run_times": {"this_property": ["Our DFT code, r²SCAN single point (56 atoms, 3×3×3 k-mesh): 18 s on 4 vCPUs (AMD EPYC).", "Our DFT code, HSE06 single point with band energies (56 atoms, 2×2×2 k-mesh, bands at 1 k-point): 3.1 min on 32 vCPUs (Intel Xeon).", "Our DFT code, r²SCAN single point with band energies (56 atoms, 3×3×3 k-mesh, bands at 4 k-points): 8 s on 16 vCPUs (AMD EPYC).", "Our DFT code, r²SCAN DFPT Γ-point phonons, permittivity and Born charges with their ground state (56 atoms, 3×3×3 k-mesh): 36 min on 16 vCPUs (AMD EPYC).", "pydefect, finite-size charge corrections, 12 runs: 2 to 3 s each on 4 vCPUs, summing to 28 s.", "Its runs, timed or not, include those on the perfect crystal, and any on an element, but not those behind its hull of competing phases."]}}